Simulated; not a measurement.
{"formula": "Cs6AgAu2Br3", "space_group": "C2/m", "property": "Bader charges", "method": {"name": "r²SCAN+rVV10, with Bader's analysis of the density", "program": "our DFT code", "known_error": "In our tests on over 100 crystals, our DFT code's and VASP's mean charges of an element differed by 0.01 e in the median, and by about 0.3 e at most, in perchlorates, where our DFT code's match a calculation with all the electrons."}, "notes": ["A Bader charge is not an oxidation state: in a salt it's usually smaller, and in an alloy it also counts how the atoms share the space.", "Our own script averages the atoms' charges, and gives any maximum of the density on a bond between two like atoms of a non-metal or metalloid to those atoms.", "The values leave out spin–orbit coupling.", "The remaining notes are on the crystal's structure and ground state.", "r²SCAN+rVV10 puts Cu's and Ag's filled d levels too high, so such a compound's gap is typically 0.6 to 1.1 eV too narrow, and can close."], "structure": {"cell": {"a": 8.811, "b": 15.262, "c": 8.948, "beta": 109.17}, "sites": [["Cs", "4i", 0.2562, 0, 0.7484], ["Cs", "8j", 0.2453, 0.33, 0.7464], ["Ag", "2a", 0, 0, 0], ["Au", "4g", 0, 0.3326, 0], ["Br", "2d", 0, 0.5, 0.5], ["Br", "4h", 0, 0.1639, 0.5]], "relaxed_in": "r²SCAN+rVV10", "starting_structure": "a calculated one from the Alexandria database"}, "values": {"mean_charges_e": {"Cs": 0.8, "Ag": -0.7, "Au": -0.79, "Br": -0.83}, "mean_basin_volumes_Å3": {"Cs": 41.4, "Ag": 54.3, "Au": 52.3, "Br": 48.6}}, "ground_state": {"method": "r²SCAN+rVV10", "program": "our DFT code", "energy_above_hull_meV_per_atom": 106, "magnetic_order": "none"}, "notes_on_the_results": {"notes": ["The basins leave out 3% of the cell, where the density is under 0.001 electrons per bohr³."]}, "run_times": {"this_property": ["Our DFT code, r²SCAN+rVV10 single point with Bader charges (12 atoms, 80 k-points): 25 s on 16 vCPUs (Intel Xeon)."]}}